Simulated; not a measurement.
{"formula": "Cs2USBr5", "space_group": "I4mm", "property": "magnetic ground state among collinear orders", "method": {"name": "r²SCAN+U (U = 1 eV on uranium)", "program": "dft", "known_error": "On oxides and halides of Ce and uranium we have tested it on only two measured magnets, which are too few to give its error."}, "notes": ["The moments are spins alone, and a site's is that within a sphere whose radius is about 0.4 of its atom's shortest bond.", "A label such as Br1 counts that element's sites, in the structure's order.", "The values with spin–orbit coupling rest on a further run, with no atom moved and the spins started along c. All the others leave it out. A small change in an actinide's spin doesn't show that the coupling matters little.", "The moments on uranium are the spins alone, without the orbital moment, which opposes the spin and is usually as large or larger. The real moments on uranium, and their order, may be quite different, or they may vanish.", "In our tests on UO₂, CeO₂ and CeF₃, the gap in r²SCAN+U was about 1 to 3 eV too narrow (against the measured gaps in Chen and Kaltsoyannis, J. Phys. Chem. C 126, 11426, 2022; Lukens et al., Chemical Science, 2023; and Itoh et al., Journal of Luminescence, 2009).", "With spin–orbit coupling a gap in r²SCAN+U is usually too narrow, so it needn't be nearer the real one than the gap without."], "caution": "Some of these results are doubtful; see the notes after them.", "structure": {"cell": {"a": 7.82, "c": 11.105}, "sites": [["Cs", "4b", 0, 0.5, 0], ["U", "2a", 0, 0, 0.2391], ["S", "2a", 0, 0, 0.0244], ["Br", "2a", 0, 0, 0.4885], ["Br", "8c", 0.2499, 0.2499, 0.2504]], "relaxed_in": "r²SCAN+U (U = 1 eV on uranium)", "starting_structure": "a calculated one from the Alexandria database"}, "values": {"magnetic_order": "antiferromagnetic", "kind_of_order_is_decided_in_this_method": true, "net_moment_μB_per_formula_unit": 0.0, "site_moments_μB": {"U": [1.19, -1.19], "S": [0.12, -0.12], "Br1": [0.06, -0.06], "Br2": [0.03, -0.03]}, "with_spin_orbit": {"sizes_of_spin_moments_μB": {"U": 1.09}}, "without_it_on_the_same_k_points": {"sizes_of_spin_moments_μB": {"U": 1.19}}, "list_of_orders": [{"order": "the ground state's order (spins opposed in none of the U–U pairs at 7.82 Å and all at 7.84 Å)", "energy_meV_per_magnetic_atom": -1.9}, {"order": "spins opposed in all of the U–U pairs at 7.82 Å and half at 7.84 Å", "energy_meV_per_magnetic_atom": -1.4}, {"order": "spins opposed in half of the U–U pairs at 7.82 Å and half at 7.84 Å", "energy_meV_per_magnetic_atom": -1.1}, {"order": "parallel spins", "energy_meV_per_magnetic_atom": 0}]}, "ground_state": {"method": "r²SCAN+U", "program": "dft", "energy_above_hull_meV_per_atom": 65}, "notes_on_the_results": {"notes": ["By their coarse meshes of k-points, the list's energies can be several meV off.", "Spins are parallel out to 7.82 Å, and opposed in all of the U–U pairs at 7.84 Å and in none at 11.06 Å. The spins form alternating (001) layers, 5.6 Å apart. With its spins parallel, the net moment is 1.00 μB per formula unit, which counts the spin outside the spheres too. The spins lie 7.8 Å or more apart and hardly couple, so they would be paramagnetic at all but the lowest temperatures.", "This is the lowest state found from five collinear starts. The list's distances and energies, per U, are from rougher runs with fewer k-points, on the structure relaxed from parallel spins. With the full k-points, and relaxed only where that promised a gain, this state lies 1.8 meV per U below parallel spins. Relaxing this order promised next to no gain, so its structure is the one to which the parallel start relaxed. The list leaves out the state without moments, which lies at +942.", "The electrons with a U may settle in several states, and this is the lowest that a search found in this cell."]}}